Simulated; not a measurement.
{"formula": "CuGaS2", "space_group": "I-42d", "property": "how the gap and the moments change with volume and pressure", "method": {"name": "a calculation under pressure, starting from the crystal as relaxed in revPBE", "program": "our DFT code", "run_in": "revPBE", "as_run": ["Our DFT code calculated the response to pressure, in revPBE."], "in_general": "The crystal is held at 2% less and more volume, or 1% if its gap is narrow, with its shape and atoms relaxed, in the ground state's own method and magnetic order. The gap is that method's own, and not a hybrid's. No slope counts where the two sides differ widely, as when another band edge or spin state takes over. Our DFT code or VASP gives each cell's forces, stress, moments and levels. Our DFT code relaxes the atoms, and our own scripts do so for VASP, whose stress they correct for its cutoff. They also choose the cells and take differences."}, "structure": {"cell": {"a": 5.417, "c": 10.72}, "sites": [["Cu", "4a", 0, 0, 0], ["Ga", "4b", 0, 0, 0.5], ["S", "8d", 0.2494, 0.25, 0.125]], "relaxed_in": "revPBE", "starting_structure": "a measured one from the Crystallography Open Database"}, "values": {"gap's_slope_with_the_logarithm_of_the_volume_in_eV": -4.63, "gap's_slope_with_pressure_in_meV_per_GPa": 67.3, "least_direct_gap's_slope_with_the_logarithm_of_the_volume_in_eV": -4.63, "growth_of_the_moments_for_1%_more_volume_in_%": null, "bulk_modulus_under_hydrostatic_pressure_in_GPa": 69}, "notes_on_the_results": {"notes": ["Our DFT code calculated the response to pressure, in revPBE.", "Under pressure: with 2% less and more volume (steps of 0.02 in ln V), and the shape and atoms relaxed, the pressure changes by +1.45 and −1.31 GPa, which is a bulk modulus of 68.8 GPa. Each 1% of volume changes a by 0.34% and c by 0.31%.", "The revPBE gap changes by +95 meV when squeezed and by −90 meV when stretched, so dE/d ln V is −4.63 eV and dE/dP is 67.3 meV per GPa.", "The gap stays direct, so the least direct gap has the same slope."]}, "run_times": {"this_calculation": ["Our DFT code, revPBE relaxation in a fixed cell, 5 runs (8 atoms, 245 k-points): from 8 s (2 steps) to 19 s (1 step) on 4 vCPUs, summing to 65 s.", "Our DFT code, revPBE single point with band energies, 3 runs (8 atoms, 147 k-points, bands at 40 k-points): 7 to 9 s each on 4 vCPUs (AMD EPYC), summing to 23 s.", "Together these used 5.9 vCPU-minutes."]}}